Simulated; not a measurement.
{"formula": "MoAs2", "space_group": "C2/m", "property": "plasma frequency and Fermi velocity", "method": {"name": "r²SCAN", "program": "The DFT code and BoltzTraP2 26.3.1", "known_error": "In our tests on 28 metals, its plasma frequencies missed the measured ones by 13% in the median and were mostly too high, most of all in the magnets Fe and FeSn, at 1.7 and 2.6 times the measured."}, "notes": ["BoltzTraP2 interpolated the bands from 574 irreducible k-points. The sums over the Fermi surface are at 300 K, without spin–orbit coupling. The plasma frequency is Drude's, unscreened. All electrons are taken to have one mean free path λ, which isn't calculated. Correlations that make electrons heavier are left out."], "caution": "The crystal's structure or ground state is in some doubt; see the notes after the results.", "structure": {"cell": {"a": 9.066, "b": 3.328, "c": 7.74, "beta": 119.33}, "sites": [["Mo", "4i", 0.1542, 0, 0.2022], ["As", "4i", 0.1457, 0, 0.5316], ["As", "4i", 0.4031, 0, 0.1049]], "relaxed_in": "r²SCAN", "starting_structure": "a calculated one from the Alexandria database"}, "values": {"plasma_frequency_eV": 2.79, "rms_fermi_velocity_1e5_m_per_s": 4.01, "resistivity_times_mean_free_path_1e-16_ohm_m2": 27.0, "lowest_plasma_frequency_eV": 1.91, "highest_plasma_frequency_eV": 3.78, "resistivity_times_mean_free_path_along_best_axis_1e-16_ohm_m2": 16.0, "resistivity_times_mean_free_path_along_worst_axis_1e-16_ohm_m2": 46.9}, "ground_state": {"method": "r²SCAN", "program": "dft", "energy_above_hull_meV_per_atom": 0, "magnetic_order": "none"}, "notes_on_the_results": {"notes": ["The plasma frequency is 3.78 eV at 7° from the normal to the ab plane, 2.32 at 7° from a and 1.91 along b, with a root mean square of 2.79. On their own k-mesh, these sums have 0.31 states per eV and atom at the Fermi level.", "The resistivity times λ is 16.0 × 10⁻¹⁶ Ω m² at 12° from the normal to the ab plane, 37.0 at 12° from a and 46.9 along b, with a harmonic mean of 27.0.", "The remaining notes are on the crystal's structure and ground state.", "Learned potentials relaxed some other structures of this formula and put them higher, and DFT didn't calculate them, so one may still be lower."]}, "run_times": {"this_property": ["r²SCAN single point with band energies, 3 runs (6 atoms, 480 k-points): from 7 s (bands at 221 k-points) to 11 s (bands at 320 k-points) on 16 vCPUs (AMD EPYC), summing to 26 s.", "BoltzTraP2, band interpolation and Boltzmann transport, 2 runs (6 atoms, 3 bands): 3 s (221 irreducible k-points) and 4 s (574 irreducible k-points) on 4 vCPUs (AMD EPYC).", "Together these used 7.4 vCPU-minutes."]}}